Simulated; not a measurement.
{"formula": "Mg2IrZn", "space_group": "Pmmn", "property": "Mössbauer parameters", "of": {"nucleus": "193Ir"}, "method": {"name": "r²SCAN", "program": "dft", "known_error": "These runs use's own PAW data, which differ from the ground state's."}, "notes": ["Spin–orbit coupling is left out, which can move the gradients at and beside Ir. In our tests it moved some heavy elements' by next to nothing, and Bi's in Bi₂Se₃ by over half.", "Where the asymmetry is near 1, the signs and Vzz's axis say little."], "structure": {"origin_choice": 2, "cell": {"a": 4.506, "b": 5.613, "c": 4.946}, "sites": [["Mg", "4e", 0.25, 0.0024, 0.1759], ["Ir", "2a", 0.25, 0.25, 0.6749], ["Zn", "2b", 0.25, 0.75, 0.6376]], "relaxed_in": "r²SCAN", "starting_structure": "a calculated one from the Alexandria database"}, "values": {"sites": {"Ir": {"isomer_shift_mm_per_s": 0.55, "quadrupole_splitting_mm_per_s": 0.9, "Vzz_1e21_V_per_m2": 5.12, "asymmetry": 0.94, "Vzz_axis": "along b (towards a neighbouring Zn)"}}}, "ground_state": {"method": "r²SCAN", "program": "dft", "energy_above_hull_meV_per_atom": 76, "magnetic_order": "none"}, "notes_on_the_results": {"notes": ["The parameters are for atoms at rest. Velocities are for the γ ray of 73 keV. The splitting has the sign of eQVzz, for the ground level's tabulated quadrupole moment Q of +751 mb (Stone, IAEA, INDC(NDS)-0833, 2021).", "By Löwdin's projections in the DFT code, Ir's d orbitals hold 8.74 electrons, and dxy + dx²−y² − (dxz + dyz)/2 − dz² is +0.06, with z along the axis of Vzz. These counts move charge from anions to cations, so they compare only between sites with like neighbours, and to about 0.03 electron. A positive imbalance makes Vzz more positive, but uneven p orbitals, which aren't counted, often outweigh it.", "The isomer shift is against Ir metal, from the density at the nucleus by a straight line that is fitted to the measured shifts of 7 sites. So few sites make the known error itself unsure, and five of them are complex ions, which we calculated in salts of our own choice.", "The remaining notes are on the crystal's structure and ground state.", "The crystal lies 76 meV per atom above another structure of this formula, one built by analogy with a form of Mg₂RhZn, in space group Cmcm."]}, "run_times": {"this_property": ["r²SCAN single point with electric field gradients (8 atoms, 3,120 k-points): 96 s on 4 vCPUs (Intel Xeon).", "r²SCAN single point with electric field gradients on a coarser k-mesh as a check (8 atoms, 1,440 k-points): 63 s on 4 vCPUs (Intel Xeon).", "r²SCAN single point (8 atoms, 672 k-points): 38 s on 4 vCPUs (Intel Xeon).", "Together these used 13 vCPU-minutes."]}}